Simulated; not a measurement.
{"formula": "Cs2Hg3Se4", "space_group": "Ibam", "property": "refractive index and optical absorption", "method": {"name": "r²SCAN+rVV10 by independent particles, moved to HSE06's gap, without excitons, local fields, phonons or spin–orbit coupling", "program": "dft", "known_error": "In our tests on 54 crystals with direct gaps over 1.2 eV, it missed the refractive index measured below the gap by 3% on average, while Abbe numbers were about a quarter too high, and absorption near the edge was often only half the measured."}, "notes": ["If p, d or f levels of Hg form a band edge, spin–orbit coupling mixes them, which can shrink the spread between polarisations.", "The onsets share the error of HSE06's gap. In our tests on 150 semiconductors to which it gave 1 to 4 eV, HSE06 missed the measured gap by 0.3 eV on average, and was up to about 1 eV too narrow in ionic ones.", "The remaining notes are on the crystal's structure and ground state.", "The gap in r²SCAN+rVV10 is typically 20 to 30% too narrow, by our tests."], "caution": "Some of these results are doubtful; see the notes after them.", "structure": {"cell": {"a": 6.456, "b": 12.11, "c": 14.77}, "sites": [["Cs", "8j", 0.2326, 0.3811, 0], ["Hg", "4a", 0, 0, 0.25], ["Hg", "8g", 0, 0.3366, 0.25], ["Se", "16k", 0.2184, 0.133, 0.1385]], "relaxed_in": "r²SCAN+rVV10", "starting_structure": "a calculated one from the Materials Project"}, "values": {"refractive_index_at_long_wavelengths": 2.43, "electronic_permittivity": 5.91, "refractive_index_at_589_nm": 2.66, "refractive_index_at_589_nm_by_polarisation": {"along a": 2.71, "along b": 2.58, "along c": 2.69}, "birefringence_at_long_wavelengths": 0.139, "birefringence_at_589_nm": 0.126, "abbe_number": null, "onset_of_direct_absorption_at_1_per_μm_eV": 2.44, "onset_above_band_gap_eV": 0.18, "onset_of_direct_absorption_at_10_per_μm_eV": 3.18, "direct_absorption_at_589_nm_per_μm": 0, "efficiency_of_an_ideal_solar_cell_0.5_μm_thick_by_direct_absorption_percent": 13.7}, "measured": ["The measured optical gap is 2.1 eV, at an unstated temperature, taken here to be of the form with space group Ibam (quoted by Donsbach and Dehnen, Inorganic Chemistry Frontiers, 2017).", "A measured optical gap includes the effect of vibrations, which usually narrow it, by as much as 1 eV in the widest gaps. The exciton's binding lowers it too, and only some calculations include that. It can lie above a calculated one where the gap is indirect or forbidden, or where it is read from a Tauc plot, which depends on the kind of transition that is assumed."], "ground_state": {"method": "r²SCAN+rVV10", "program": "dft", "energy_above_hull_meV_per_atom": 0, "magnetic_order": "none"}, "notes_on_the_results": {"notes": ["Every transition is moved up by 0.51 eV, which makes the least direct gap 2.26 eV, as in HSE06. That is also its band gap.", "The transition across r²SCAN+rVV10's least direct gap, at Γ, is allowed: its Kane energy 2|p|²/m is 1.52 eV, as a mean over polarisations (0.00 along a, 4.5 along b and 0.00 along c).", "Some polarisation reaches 1 per μm at 2.29 eV, and at 2.59 eV all of them do, a spread of 0.30 eV. By axis, it is first reached at 2.59 eV along a, 2.29 eV along b and 2.53 eV along c.", "Up to 9 eV, the mean ε₂, smoothed by 0.1 eV, has peaks of 6.0 at 3.6 eV and 12 at 5.3 eV.", "The mean index rises by 0.2655 from 656 to 486 nm, for an Abbe number of 6.3, which doesn't count, since the crystal absorbs at or near those wavelengths.", "Sunlight (AM1.5G) offers 9.5 mA/cm² above the band gap of 2.26 eV, of which a film 500 nm thick on a mirror, with no reflection at its front, absorbs 7.6. With only the radiative loss of a perfect absorber with that gap, a film's efficiency would be 13.7%.", "Spin–orbit coupling, which is left out, narrows the least direct gap by 0.07 eV, and may move the onsets by as much."]}, "run_times": {"this_property": ["HSE06 single point with band energies (18 atoms, 24 k-points, bands at 2 k-points): 32 s on 32 vCPUs (AMD EPYC).", "r²SCAN+rVV10 single point with independent-particle optics (18 atoms, 45 k-points, 242 bands, k·p interpolation between the k-points): 3.5 min on 4 vCPUs (AMD EPYC).", "r²SCAN+rVV10 single point with independent-particle optics (18 atoms, 45 k-points, 1 k-point for the optics, 35 empty bands): 58 s on 4 vCPUs (AMD EPYC).", "Together these used 35 vCPU-minutes."]}}